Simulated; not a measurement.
{"formula": "MgCu15Zn4", "space_group": "P4/mmm", "property": "relaxed structure and formation energy", "method": {"name": "r²SCAN", "program": "dft", "known_error": "On alloys and other crystals with few anions or none in our tests, it missed measured formation enthalpies by 0.05 eV per atom and volumes by 1.5% on average. Its competing phases and elements may have used any of our builds. Put on one zero, their energies agreed within 0.13 meV per atom in nine of ten, but about one magnetic run in fifty ended in another state."}, "notes": ["A learned potential took the relaxation's first steps, and DFT finished it. No distortion of lower symmetry was looked for, except any that an order of spins or orbitals brings, so the crystal may be unstable against one.", "The hull is built from a list of measured and predicted phases of these elements, in the same method. Most of those were relaxed by a learned potential and then loosely by DFT, which in a few left the potential's cell as it was.", "In our tests the cohesive energies of 22 transition metals missed by 0.4 eV per atom on average, and a compound carries its elements' errors in proportion.", "The states at the Fermi level are averaged over about 0.1 eV.", "A label such as Cu1 counts that element's sites, in the structure's order.", "The formation energy is relative to hcp Mg, fcc Cu and hcp Zn.", "Our list of phases has no other structure of this formula, so none was compared."], "values": {"formation_energy_eV_per_atom": -0.065, "energy_above_hull_meV_per_atom": 14, "cohesive_energy_eV_per_atom": 3.37, "band_gap_eV": 0.0, "states_at_fermi_level_per_eV_per_atom": 0.27, "unenhanced_sommerfeld_coefficient_mJ_per_K2_per_mol_of_atoms": 0.63, "density_g_per_cm3": 8.5, "volume_Å3_per_atom": 12.1, "magnetic_order": "none", "dimensions_of_bonding": 3, "is_polar": false, "nearest_neighbours_Å": {"Cu–Cu": 2.56, "Cu–Zn": 2.56, "Mg–Cu": 2.58}, "neighbours": {"Mg": "12 Cu (4 at 2.58 and 8 at 2.64 Å) [cuboctahedron]", "Cu1": "4 Mg at 2.58 Å and 8 Cu at 2.64 Å [cuboctahedron]", "Cu2, Cu3, Cu4 and Cu6": "8 Cu at 2.56 to 2.58 Å and 4 Zn at 2.56 to 2.58 Å [cuboctahedron]", "Cu5": "2 Zn at 2.56 Å, 8 Cu (2 at 2.56, 4 at 2.58 and 2 at 2.64 Å) and 2 Mg at 2.64 Å [cuboctahedron]", "Zn1 and Zn2": "12 Cu at 2.56 to 2.58 Å [cuboctahedron]"}, "shortest_distances_of_other_pairs_Å": {"Zn–Zn": 3.58, "Mg–Mg": 3.65, "Mg–Zn": 3.69}, "lowest_mixture_of_other_formulas": [{"formula": "Cu3Zn", "space_group": "Pm-3m", "share_of_atoms": 0.8, "formation_energy_eV_per_atom": -0.076, "structure_is_by_analogy": true}, {"formula": "MgCu2", "space_group": "Fd-3m", "share_of_atoms": 0.15, "formation_energy_eV_per_atom": -0.126, "structure_is_from": "the Materials Project"}, {"formula": "Cu", "share_of_atoms": 0.05}], "energy_above_that_mixture_meV_per_atom": 14}, "structure": {"cell": {"a": 3.653, "c": 18.138}, "sites": [["Mg", "1a", 0, 0, 0], ["Cu", "1c", 0.5, 0.5, 0], ["Cu", "2e", 0, 0.5, 0.5], ["Cu", "2h", 0.5, 0.5, 0.2039], ["Cu", "2h", 0.5, 0.5, 0.4013], ["Cu", "4i", 0, 0.5, 0.1051], ["Cu", "4i", 0, 0.5, 0.3025], ["Zn", "2g", 0, 0, 0.2037], ["Zn", "2g", 0, 0, 0.4013]], "relaxed_in": "r²SCAN", "before_relaxation": {"source": "a calculated one from the Alexandria database", "space_group": "P4/mmm", "cell": {"a": 3.647, "c": 18.989}, "sites": [["Mg", "1a", 0, 0, 0], ["Cu", "1c", 0.5, 0.5, 0], ["Cu", "2e", 0, 0.5, 0.5], ["Cu", "2h", 0.5, 0.5, 0.2035], ["Cu", "2h", 0.5, 0.5, 0.4011], ["Cu", "4i", 0, 0.5, 0.104], ["Cu", "4i", 0, 0.5, 0.3022], ["Zn", "2g", 0, 0, 0.2029], ["Zn", "2g", 0, 0, 0.401]]}}, "notes_on_the_results": {"notes": ["The relaxed crystal is itself among the listed phases, one from Alexandria.", "No lower state came from starting with parallel spins."]}, "run_times": {"relaxation_and_ground_state": ["The learned potential PET-MAD, first guess at the structure, which DFT may not use (20 atoms): 13 s on 4 vCPUs (Intel Xeon).", "r²SCAN single point, 4 runs (20 atoms): from 18 s (50 k-points, spin-polarised) to 34 s (128 k-points, spin-polarised, light settings) on 4 vCPUs, summing to 96 s.", "r²SCAN single point (20 atoms, 900 k-points): 49 s on 16 vCPUs (AMD EPYC).", "r²SCAN relaxation, 2 runs (20 atoms, 6 steps): 27 s (162 k-points) and 57 s (900 k-points) on 16 vCPUs (Intel Xeon).", "r²SCAN single point with band energies (20 atoms, 256 k-points, bands at 124 k-points): 26 s on 16 vCPUs (Intel Xeon).", "Together these used 50 vCPU-minutes."]}}